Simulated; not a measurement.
{"formula": "Li2Al2CrSbO8", "space_group": "Cm", "property": "band gap", "method": {"name": "HSE06, without phonons or spin–orbit coupling, but for the values that name the coupling", "program": "dft", "known_error": "In our tests on 44 magnetic insulators of 3d metals, HSE06 missed the measured gap, mostly an edge of absorption, by 0.7 eV on average, and was usually too wide."}, "notes": ["Whether the gap is direct is judged in the zone of the magnetic cell, which is twice as large as the crystal's primitive cell and folds its bands.", "Excitations within a partly filled d shell can absorb light far below this gap.", "That is with the moments along c, and is only an estimate, since a magnet's band edges may be other states in the two methods.", "The remaining notes are on the crystal's structure and ground state.", "r²SCAN+U can choose the wrong magnetic order, or give one to a crystal that really has none."], "structure": {"cell": {"a": 9.923, "b": 5.726, "c": 9.446, "beta": 90.2}, "sites": [["Li", "2a", 0, 0, 0], ["Li", "2a", 0.0045, 0, 0.4954], ["Li", "2a", 0.3341, 0, 0.4135], ["Li", "2a", 0.6694, 0, 0.9189], ["Al", "2a", 0.1719, 0, 0.7236], ["Al", "2a", 0.8311, 0, 0.2243], ["Al", "4b", 0.0857, 0.2547, 0.2242], ["Cr", "4b", 0.4179, 0.2439, 0.7237], ["Sb", "2a", 0.3331, 0, 0.9994], ["Sb", "2a", 0.6694, 0, 0.494], ["O", "2a", 0.0013, 0, 0.3074], ["O", "2a", 0.0116, 0, 0.8152], ["O", "2a", 0.1643, 0, 0.1109], ["O", "2a", 0.3264, 0, 0.6184], ["O", "2a", 0.486, 0, 0.8568], ["O", "2a", 0.5185, 0, 0.3493], ["O", "2a", 0.667, 0, 0.125], ["O", "2a", 0.8404, 0, 0.6019], ["O", "4b", 0.0883, 0.2445, 0.6067], ["O", "4b", 0.2426, 0.2758, 0.3477], ["O", "4b", 0.2589, 0.2236, 0.8518], ["O", "4b", 0.4183, 0.2542, 0.1113]], "relaxed_in": "r²SCAN+U (U = 1 eV on Cr)", "starting_structure": "a calculated one from the Materials Project"}, "values": {"band_gap_eV": 4.31, "gap_type": "indirect", "least_direct_gap_eV": 4.52, "band_gap_with_spin_orbit_eV": 4.31, "sizes_of_the_largest_moments_within_atomic_spheres_μB": {"Cr": 2.4}}, "ground_state": {"method": "r²SCAN+U", "program": "dft", "energy_above_hull_meV_per_atom": 0, "band_gap_eV": 3.05, "band_gap_with_spin_orbit_eV": 3.05, "magnetic_order": "antiferromagnetic"}, "notes_on_the_results": {"notes": ["Spin–orbit coupling doesn't change the gap in r²SCAN+U on this structure, and so is taken not to change HSE06's."]}, "run_times": {"this_property": ["HSE06 single point with band energies (56 atoms, 12 k-points, bands at 4 k-points, spin-polarised): 78 s on 32 vCPUs (AMD EPYC)."]}}